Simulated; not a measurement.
{"formula": "BaTbMn2O6", "space_group": "Cmmm", "property": "magnetic ground state among collinear orders", "method": {"name": "r²SCAN+U (U = 1.7 eV on Mn)", "program": "our DFT code", "known_error": "On oxides and halides with a U in our tests, it told rightly whether a magnet has a net moment or is an antiferromagnet in 158 of 184, missed measured ordered moments by 0.3 μB on average, and gave an order to 10 of 11 that really have none. Its competing phases and elements may have used one too. Put on one zero, their energies agreed within 0.13 meV per atom in nine of ten, but about one magnetic run in fifty ended in another state."}, "notes": ["The moments are spins alone, and a site's is that within a sphere whose radius is about 0.4 of its atom's shortest bond.", "A label such as O2 counts that element's sites, in the structure's order.", "The polarisation is averaged over about 0.1 eV.", "Tb is calculated as trivalent, with its 4f electrons held in the core, so their moment and levels are left out. Its PAW file is pslibrary's, regenerated with an added f projector that was set by agreement with VASP."], "caution": "Some of these results are doubtful; see the notes after them.", "structure": {"cell": {"a": 7.707, "b": 7.829, "c": 7.676}, "sites": [["Ba", "4i", 0, 0.2467, 0], ["Tb", "4j", 0, 0.2368, 0.5], ["Mn", "8o", 0.2507, 0, 0.2581], ["O", "4g", 0.2703, 0, 0], ["O", "4h", 0.1947, 0, 0.5], ["O", "4k", 0, 0, 0.2402], ["O", "4l", 0, 0.5, 0.3099], ["O", "8m", 0.25, 0.25, 0.2843]], "relaxed_in": "r²SCAN+U (U = 1.7 eV on Mn)", "starting_structure": "a calculated one from the Materials Project"}, "values": {"magnetic_order_without_4f_moments": "ferromagnetic", "kind_of_order_is_decided_in_this_method": true, "net_moment_without_4f_moments_μB_per_formula_unit": 7.0, "magnetisation_without_4f_moments_T": 0.7, "site_moments_without_4f_moments_μB": {"Mn": 3.11, "O2": -0.07, "O3": -0.03, "O5": -0.03}, "spin_polarisation_at_fermi_level_percent_without_4f_moments": 100, "whole_band_gap_of_the_insulating_spin_eV": 3.24, "list_of_orders": [{"order": "parallel spins", "energy_meV_per_magnetic_atom": 0}, {"order": "spins opposed in none of the Mn–Mn pairs at 3.71 Å, none at 3.83 Å, none at 3.86 Å, none at 3.92 Å and all at 3.96 Å", "energy_meV_per_magnetic_atom": 22}, {"order": "spins opposed in all of the Mn–Mn pairs at 3.71 Å, none at 3.83 Å, none at 3.86 Å, none at 3.92 Å and none at 3.96 Å", "energy_meV_per_magnetic_atom": 36}, {"order": "spins opposed in all of the Mn–Mn pairs at 3.71 Å, none at 3.83 Å, none at 3.86 Å, none at 3.92 Å and all at 3.96 Å", "energy_meV_per_magnetic_atom": 43}, {"order": "spins opposed in all of the Mn–Mn pairs at 3.71 Å, all at 3.83 Å, all at 3.86 Å, all at 3.92 Å and all at 3.96 Å", "energy_meV_per_magnetic_atom": 364}]}, "ground_state": {"method": "r²SCAN+U", "program": "our DFT code", "energy_above_hull_meV_per_atom": 50}, "notes_on_the_results": {"notes": ["By their coarse meshes of k-points, the list's energies can be several meV off.", "The pairs that O bridges at over 140° are Mn–O–Mn at 3.71 to 3.96 Å (154 to 172°).", "This is the lowest state found from 24 collinear starts. The list's distances and energies, per Mn, are from rougher runs with fewer k-points, on the structure relaxed from parallel spins. With the two compared states relaxed and with the full k-points, the best other state of short period (spins opposed in all of the pairs at 3.71 Å, none at 3.83 Å, none at 3.86 Å, none at 3.92 Å and all at 3.96 Å) lies 29 meV per Mn higher. An order that turns over less often, as with two layers up and two down, or unevenly, as with one spin in four, lies closer to parallel spins, at +16.2 meV per Mn with the full k-points, but isn't counted as the best other state. The list leaves out further states, from +59 up.", "The best other state, which lay at +43 meV per Mn in the rougher runs, has relaxed into a structure that differs from the ground state's by a strain of up to 1.5%. A start with parallel spins that is relaxed from there reaches no clearly lower form.", "The electrons with a U may settle in several states, and this is the lowest that a search found in this cell.", "It is a half-metal, with its gap in the minority spin.", "The crystal comes out as a metal with its U, which suits insulators: a U favours moments, and an order of charges or orbitals that would open a gap can be missed."]}}